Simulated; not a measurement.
{"formula": "BaTe3", "space_group": "P-42_1m", "property": "surface energy and band edges", "of": {"face": "(2 0 1)", "termination": "half a plane of Ba, with 3 Te at 0.31 Å beneath it as cut"}, "method": {"name": "r²SCAN+rVV10 on a slab, with HSE06 for the band edges that are marked so", "program": "dft", "known_error": "In our tests on ten faces, ionisation energies were on average 0.4 eV off in HSE06 and 0.8 in r²SCAN, and up to 1.1 and 1.7 too low (MgO), and seven faces' affinities 0.3 and 0.4 eV off on average, and up to 0.9 and 1.2; the surface energy is untested."}, "notes": ["The band edges are the crystal's own, and leave out the face's states in the gap.", "The cut leaves half of one plane on each side, and a face that ends in a whole plane can have very different values.", "The cut breaks 16.9 Ba–Te (3.61 to 4.02 Å) bonds per nm², for the two new faces together.", "The slab is bare and stoichiometric. A learned potential (PET-OMat) chose its cut and starting positions, from which r²SCAN+rVV10 relaxed it, with its middle held. A reconstruction may have been missed.", "The values leave out spin–orbit coupling.", "The remaining notes are on the crystal's structure and ground state.", "Without spin–orbit coupling, a narrow gap in r²SCAN+rVV10 of a compound of Sb, Te, Hg or Tl can be too wide as well as too narrow."], "caution": "Some of these results are doubtful; see the notes after them.", "values": {"surface_energy_J_per_m2": 0.51, "ionisation_energy_eV": 4.68, "electron_affinity_eV": 3.58, "ionisation_energy_hse06_eV": 4.88, "electron_affinity_hse06_eV": 3.39, "gap_at_face_eV": 0.97, "filled_surface_states_above_valence_top_eV": 0.13, "tensile_surface_stress_averaged_over_directions_N_per_m": 0.4, "outer_atoms_move_out_from_slab_middle_A": {"Ba": -0.31}}, "structure": {"cell": {"a": 7.967, "c": 4.415}, "sites": [["Ba", "2a", 0, 0, 0], ["Te", "2c", 0, 0.5, 0.1175], ["Te", "4e", 0.2001, 0.7001, 0.4961]], "relaxed_in": "r²SCAN+rVV10", "starting_structure": "a calculated one from the Materials Project", "slab": {"atoms": 48, "thickness_A": 17.7, "surface_cell": {"a": 7.97, "b": 11.89, "gamma": 90.0}}}, "ground_state": {"method": "r²SCAN+rVV10", "program": "dft", "energy_above_hull_meV_per_atom": 0, "magnetic_order": "none"}, "notes_on_the_results": {"notes": ["Another cut of this face, which the learned potential puts about as low or lower, wasn't calculated to the end or failed a check."]}, "run_times": {"this_property": ["The learned potential PET-OMat, first guess at the structure, which DFT may not use (8 atoms): 10 s on 4 vCPUs (AMD EPYC).", "The learned potential PET-OMat, screening and relaxations of candidate slabs, 3 runs (at most 128 atoms): from 57 s (1 face) to 4.0 min (11 faces) on 16 vCPUs (AMD EPYC), summing to 6.1 min.", "r²SCAN+rVV10 relaxation in a fixed cell, 7 runs (cell with vacuum): from 19 s (16 atoms, 12 k-points, 6 steps) to 57 s (64 atoms, 4 k-points, 4 steps) on 16 vCPUs (AMD EPYC), summing to 5.1 min.", "r²SCAN+rVV10 single point, 5 runs: from 12 s (8 atoms, 54 k-points) to 30 s (16 atoms, 30 k-points) on 4 vCPUs (AMD EPYC), summing to 98 s.", "r²SCAN+rVV10 single point, 11 runs: from 17 s (32 atoms, 4 k-points, cell with vacuum) to 3.4 min (64 atoms, 35 k-points, cell with vacuum) on 16 vCPUs (AMD EPYC), summing to 9.0 min.", "r²SCAN+rVV10 single point with band energies, 3 runs (cell with vacuum): from 65 s (24 atoms, 15 k-points, bands at 26 k-points) to 3.4 min (64 atoms, 6 k-points, bands at 14 k-points) on 16 vCPUs (AMD EPYC), summing to 6.5 min.", "r²SCAN+rVV10 single point with band energies, 2 runs (8 atoms, bands at 1 k-point): 13 s (45 k-points) and 15 s (54 k-points) on 4 vCPUs (AMD EPYC).", "HSE06 single point with band energies (8 atoms, 54 k-points, bands at 6 k-points): 32 s on 16 vCPUs (AMD EPYC).", "HSE06 single point, 3 runs (cell with vacuum): from 32 s (16 atoms, 6 k-points) to 3.7 min (48 atoms, 4 k-points) on 16 vCPUs (AMD EPYC), summing to 5.8 min.", "Together these used 9.0 vCPU-hours.", "These runs were for 5 cuts of its faces together."]}}